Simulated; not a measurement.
{"formula": "Ca2PtSnO6", "space_group": "P2_1/c", "property": "point defect", "of": {"defect": "Li on Ca's site"}, "method": {"name": "r²SCAN supercell at one k-point, searched from several starting structures in PBEsol, corrected for its size, and set against HSE06's band edges", "program": "VASP 6.6.1, with our DFT code for the band edges and the permittivity, and pydefect 0.10.1 for the correction", "known_error": "Twenty-four acceptors' levels were 0.26 eV from measured ones on average, and mostly too deep, and localised holes were up to 0.8 eV too deep; formation energies were 0.5 eV off for Schottky and Frenkel pairs, nearly all in halides, and a like calculation of neutral oxygen vacancies was 0.8 eV off."}, "notes": ["Charges from +1 to −1 were calculated, in a supercell of 80 atoms whose images lie 10.9 Å apart. There, at one mean-value k-point, away from Γ, VASP relaxed eight defect structures with PBEsol, and then, with r²SCAN, the best at each charge that the defect held. A relaxation stops, often at its first step in the second functional, once it is predicted to gain under 4 meV more in the first or 8 meV in the second, and that gain is counted. One that runs out of steps may have up to 50 meV left. The size correction (after Kumagai and Oba) uses a static permittivity of 12.8 to 15.7 by axis.", "Only the nearest neighbours are listed, so longer bonds may be left out. In such a compound of Pt, HSE06's gap may be too wide as well as too narrow, and the levels' depths err with it. The edges' error also passes into the formation energies of charged states, and of those with a shallow or localised carrier.", "The remaining notes are on the crystal's structure and ground state.", "In our tests on compounds of Rh, Ir, Pd, Pt or Au with oxygen or a halogen, the gap in r²SCAN was typically 30 to 50% narrower than HSE06's, which may itself be too wide."], "caution": "Some of these results are doubtful; see the notes after them.", "structure": {"cell": {"a": 5.456, "b": 5.64, "c": 9.451, "beta": 124.56}, "sites": [["Ca", "4e", 0.2319, 0.0589, 0.7487], ["Pt", "2a", 0, 0, 0], ["Sn", "2d", 0.5, 0, 0.5], ["O", "4e", 0.1398, 0.2014, 0.4462], ["O", "4e", 0.245, 0.6999, 0.4441], ["O", "4e", 0.3537, 0.0382, 0.2471]], "relaxed_in": "r²SCAN", "starting_structure": "a calculated one from the Alexandria database"}, "values": {"host_band_gap_eV": 2.76, "stable_charges": [0, -1], "further_charges_may_be_stable": true, "transition_levels": [{"charges": "0/-1", "above_valence_band_eV": 0.45, "below_conduction_band_eV": 2.31, "kind": "hole localised at the defect"}], "formation_energy_with_fermi_level_at_valence_band_top_eV": {"0": 1.82, "-1": 2.27}, "formation_energy_with_fermi_level_in_mid_gap_eV": 0.89, "growth_for_these_energies": {"favours_the_defect": "most", "chemical_potentials_from_elements_at_0_K_eV": {"Li": -2.79, "Ca": -5.58}, "in_equilibrium_with": ["the phases into which the crystal would decompose, in its place", "O₂ gas at 1000 K and 1 bar", "solid CaPtO₃ from the Materials Project", "solid LiPt₃O₄ (structure by analogy)", "solid Li₂PtO₃ from the Materials Project"]}, "unpaired_electrons": {"0": 1, "-1": 0}}, "ground_state": {"method": "r²SCAN", "program": "our DFT code", "energy_above_hull_meV_per_atom": 37, "magnetic_order": "none"}, "notes_on_the_results": {"notes": ["Aligned by the mean electrostatic potential, HSE06's valence-band top lies 0.91 eV below r²SCAN's, and its conduction-band bottom 0.26 eV above r²SCAN's, whose gap is 1.59 eV with the supercell's settings. These values leave out spin–orbit coupling, which narrows the ground state's gap by 0.09 eV. Unless it is said below, a deep level stays put while those edges move, so its depth changes by that edge's shift.", "At the level (0/−1) the hole is localised on a single Pt (one with 6 O neighbours). Its energy is taken from the orbital that it empties, in the distorted cell with that orbital filled, since r²SCAN would spread it out, and moves with the valence-band top from r²SCAN to HSE06. In our tests holes that spread this far over their neighbours came out 0.2 to 0.3 eV too deep in a cell of the usual size. It isn't known whether the defect can turn positive, since no starting structure put a second hole into the first one's distortion.", "At a charge of −1, it has 5 O at 2.00 to 2.94 Å, where Ca had 8 O at 2.30 to 2.79 Å (of which 3 O are now 2.96 to 3.12 Å away), and lies 0.4 Å off the site. At a charge of 0 the defect has the localised hole. 44% of its orbital is on one Pt, with 28% in all on three O nearby. The Pt's 6 bonds to O, of 2.02 to 2.05 Å, shorten by between 0.01 and 0.05 Å.", "These energies put the crystal 37 meV per atom above its competing phases of other formulas, so it is taken as level with them, which narrows the chemical potentials' range or fixes them.", "The following capture's numbers are only for information, and aren't settled, since the carrier is loosely trapped, and in GaN such a one's emission came out 0.8 eV too low. At a charge of 0 the defect can capture an electron from the conduction-band bottom, which frees 2.31 eV. The atoms then move, by 1.2 amu^½ Å in mass-weighted distance, and give 0.40 eV to phonons, so the emission peaks at 1.91 eV. Of that relaxation, 0.19 eV is the correction for the cell's size, mostly for the ions' polarisation beyond it. The motion and its forces are only those within the cell. By the forces that set off that motion, the phonons' mean energy is 72 meV, and so the Huang–Rhys factor is 5.6. That makes the band 0.40 eV wide at half its height in the cold, and 0.43 eV at 300 K. The two states' parabolas cross 2.3 eV up, which is the classical barrier to capture without light. Any error in HSE06's gap passes into these energies.", "O₂ is taken as no richer than at 1000 K and 1 bar, and all else is at 0 K. With the Fermi level less than 0.48 eV below the conduction-band bottom its energy is below zero, so it would form until it had pushed the Fermi level back."]}, "run_times": {"this_property": ["Our DFT code, r²SCAN single point (20 atoms, 36 k-points): 11 s on 4 vCPUs (AMD EPYC).", "Our DFT code, HSE06 single point with band energies (20 atoms, 40 k-points, bands at 2 k-points): 87 s on 16 vCPUs (AMD EPYC).", "Our DFT code, r²SCAN single point with band energies (20 atoms, 72 k-points, bands at 4 k-points): 14 s on 4 vCPUs (AMD EPYC).", "Our DFT code, r²SCAN DFPT Γ-point phonons, permittivity and Born charges with their ground state (20 atoms, 72 k-points, further k-points of its own for the field's response): 91 s on 16 vCPUs (AMD EPYC).", "pydefect, finite-size charge corrections, 16 runs: 2 to 4 s each on 4 vCPUs (AMD EPYC), summing to 38 s.", "Its runs, timed or not, include those on the perfect crystal, and any on an element, but not those behind its hull of competing phases."]}}